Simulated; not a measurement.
{"formula": "GaAl4P5", "space_group": "Imm2", "property": "point defect", "of": {"defect": "Mg on Ga's site"}, "method": {"name": "r²SCAN supercell at one k-point, searched from several starting structures in PBEsol, corrected for its size, and set against HSE06's band edges", "program": "VASP 6.6.1, with our DFT code for the band edges and the permittivity, and pydefect 0.10.1 for the correction", "known_error": "Twenty-four acceptors' levels were 0.26 eV from measured ones on average, and mostly too deep, and localised holes were up to 0.8 eV too deep; formation energies were 0.5 eV off for Schottky and Frenkel pairs, nearly all in halides, and a like calculation of neutral oxygen vacancies was 0.8 eV off."}, "notes": ["Charges from +1 to −1 were calculated, in a supercell of 50 atoms whose images lie 9.5 Å apart. There, at one mean-value k-point, away from Γ, VASP relaxed seven defect structures with PBEsol, and then, with r²SCAN, the best at each charge that the defect held. A relaxation stops, often at its first step in the second functional, once it is predicted to gain under 4 meV more in the first or 8 meV in the second, and that gain is counted. One that runs out of steps may have up to 50 meV left. The size correction (after Kumagai and Oba) uses a static permittivity of 9.9.", "Only the nearest neighbours are listed, so longer bonds may be left out.", "The remaining notes are on the crystal's structure and ground state.", "The gap in r²SCAN is typically 20 to 30% too narrow, by our tests."], "caution": "Some of these results are doubtful; see the notes after them.", "values": {"host_band_gap_eV": 2.27, "stable_charges": [0, -1], "further_charges_may_be_stable": true, "transition_levels": [{"charges": "0/-1", "above_valence_band_eV": 0.28, "below_conduction_band_eV": 2.0}], "formation_energy_with_fermi_level_at_valence_band_top_eV": {"+1": 2.35, "0": 1.54, "-1": 1.82}, "formation_energy_with_fermi_level_in_mid_gap_eV": 0.68, "growth_for_these_energies": {"favours_the_defect": "most", "chemical_potentials_from_elements_at_0_K_eV": {"Mg": -1.25, "Ga": -0.86}, "in_equilibrium_with": ["solid AlP from the Materials Project", "solid Mg₃P₂ from the Materials Project", "solid MgP₄ from the Materials Project"]}, "unpaired_electrons": {"0": 1, "-1": 0}}, "structure": {"cell": {"a": 3.873, "b": 19.354, "c": 5.471}, "sites": [["Ga", "2a", 0, 0, 0], ["Al", "4d", 0, 0.1998, 0.0002], ["Al", "4d", 0, 0.4002, 0], ["P", "2b", 0, 0.5, 0.7497], ["P", "4d", 0, 0.0999, 0.7497], ["P", "4d", 0, 0.3, 0.7502]], "relaxed_in": "r²SCAN", "starting_structure": "a guess, made by putting other elements into another crystal's structure, and relaxing or resizing it with learned potentials"}, "ground_state": {"method": "r²SCAN", "program": "our DFT code", "energy_above_hull_meV_per_atom": 2, "magnetic_order": "none"}, "notes_on_the_results": {"notes": ["Aligned by the mean electrostatic potential, HSE06's valence-band top lies 0.31 eV below r²SCAN's, and its conduction-band bottom 0.05 eV above r²SCAN's, whose gap is 1.91 eV with the supercell's settings. Unless it is said below, a deep level stays put while those edges move, so its depth changes by that edge's shift.", "At the level (0/−1) the hole is localised on a single P (one with 2 Al, 1 Ga and 1 Mg neighbours), though it is at the point of spreading. Its energy is taken from the orbital that it empties, in the distorted cell with that orbital filled, since r²SCAN would spread it out, and moves with the valence-band top from r²SCAN to HSE06. In our tests holes that spread this far over their neighbours came out 0.2 to 0.3 eV too deep in a cell of the usual size. So this acceptor may really be shallow. It isn't known whether the defect can turn positive, since no starting structure put a second hole into the first one's distortion.", "At a charge of −1, it has 4 P at 2.47 Å, where Ga had 4 P at 2.37 Å. At a charge of 0 the defect has the localised hole. 40% of its orbital is on one P, with 7% on another P nearby. The first P's 2 bonds to Al, of 2.33 Å, lengthen by 0.08 Å, its bond to Ga, of 2.34 Å, lengthens by 0.08 Å, and its bond to Mg, of 2.47 Å, lengthens by 0.26 Å.", "These energies put the crystal 2 meV per atom above its competing phases of other formulas, which is within the functional's error, so it is taken as level with them, which narrows the chemical potentials' range or fixes them.", "The following capture's numbers are only for information, and aren't settled, since the carrier is loosely trapped, and in GaN such a one's emission came out 0.8 eV too low. At a charge of 0 the defect can capture an electron from the conduction-band bottom, which frees 2.00 eV. The atoms then move, by 1.7 amu^½ Å in mass-weighted distance, and give 0.45 eV to phonons, so the emission peaks at 1.54 eV. Of that relaxation, 0.06 eV is the correction for the cell's size, mostly for the ions' polarisation beyond it. The motion and its forces are only those within the cell. By the forces that set off that motion, the phonons' mean energy is 38 meV, and so the Huang–Rhys factor is 12. That makes the band 0.31 eV wide at half its height in the cold, and 0.39 eV at 300 K. The two states' parabolas cross 1.3 eV up, which is the classical barrier to capture without light. Any error in HSE06's gap passes into these energies.", "With the Fermi level less than 0.46 eV below the conduction-band bottom its energy is below zero, so it would form until it had pushed the Fermi level back."]}, "run_times": {"this_property": ["Our DFT code, r²SCAN single point (10 atoms, 48 k-points): 7 s on 4 vCPUs (AMD EPYC).", "Our DFT code, HSE06 single point with band energies (10 atoms, 64 k-points, bands at 2 k-points): 63 s on 16 vCPUs (AMD EPYC).", "Our DFT code, r²SCAN single point with band energies (10 atoms, 144 k-points, bands at 4 k-points): 11 s on 4 vCPUs (AMD EPYC).", "Our DFT code, r²SCAN DFPT Γ-point phonons, permittivity and Born charges with their ground state (10 atoms, 80 k-points, further k-points of its own for the field's response): 35 s on 16 vCPUs (AMD EPYC).", "pydefect, finite-size charge corrections, 9 runs: 2 s each on 4 vCPUs (Intel Xeon), summing to 18 s.", "Its runs, timed or not, include those on the perfect crystal, and any on an element, but not those behind its hull of competing phases."]}}